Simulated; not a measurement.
{"formula": "YFeBC", "space_group": "P4/nmm", "property": "orbital make-up of the electronic states", "method": {"name": "r²SCAN, with Löwdin's projections of the states", "program": "our DFT code", "known_error": "In our tests on 61 crystals, our DFT code and VASP agreed within 0.05 eV on a centre and 1 point on a share nine times in ten, but another choice of orbitals often changes a share by 10 to 60% of itself, and typically moves a centre by 0.1 eV, or by 0.3 for an early metal's d and 0.7 for a metal's p."}, "notes": ["Our DFT code projects the states on free atoms' orbitals, made orthogonal by Löwdin's method, and our own script averages over energy, so counts and shares are approximate.", "A shell's centre is the mean energy of the middle 80% of its filled states, over all its element's atoms, and its marks are the means around their 10% and 90% points. Its count includes its share of the bonds, so a formally empty shell has one too.", "Energies are from the Fermi level, and states are counted down to −12 eV, or −17 for Y 4d, B 2p and C 2p. A shell may have gaps between its marks, so its centre is a mean and needn't be a level. Weight in a distant band can pull a mark far out, and the centre too.", "Densities of states are of both spins, and are converged to about 5%, except beside narrow peaks and in dips. Those at the Fermi level are averaged over about 0.1 eV, so beside a steep edge they take in its tail.", "The rest of the states lies in shells that aren't named, such as most elements' outer s, or in no orbital, as between the atoms. Most metals' empty p shells aren't projected on, so their neighbours' counts and shares take in part of that weight.", "The d shell of Y is wide enough to take in part of the neighbours' states, so its weight in the filled states and at the Fermi level can be too high.", "The remaining notes are on the crystal's structure and ground state.", "r²SCAN puts the magnetic metals Cr, Fe and Co too low in energy beside many of their compounds, so one that has been made can seem unstable, most of all where that element is among its competing phases.", "r²SCAN can give a metal moments that are too large, or that the real one lacks, and can choose the wrong order."], "caution": "The crystal's structure or ground state is in some doubt; see the notes after the results.", "values": {"filled_shells": {"Y 4d": {"electrons_per_atom": 1.9, "centre_eV": null, "lower_mark_eV": null, "upper_mark_eV": -0.8}, "Fe 3d": {"electrons_per_atom": 6.7, "centre_eV": -2.43, "lower_mark_eV": -4.5, "upper_mark_eV": -0.6}, "B 2p": {"electrons_per_atom": 2.6, "centre_eV": -4.18, "lower_mark_eV": null, "upper_mark_eV": -1.8}, "C 2p": {"electrons_per_atom": 3.3, "centre_eV": -2.99, "lower_mark_eV": -5.8, "upper_mark_eV": -1.0}}, "states_at_the_fermi_level_per_eV_per_atom": 0.43, "mean_states_per_eV_per_atom_in_ranges_from_the_fermi_level": {"−1.5 to 0 eV": 0.52, "−0.3 to 0 eV": 0.54, "0 to 0.3 eV": 0.42, "0 to 1.5 eV": 0.38}, "shares_at_the_fermi_level_percent": {"Fe 3d": 53, "C 2p": 16, "Y 4d": 14, "B 2p": 10, "the rest": 8}, "states_at_the_fermi_level_per_eV_per_atom_of_its_element": {"Y 4d": 0.25, "Fe 3d": 0.92, "B 2p": 0.17, "C 2p": 0.27}}, "structure": {"origin_choice": 2, "cell": {"a": 3.532, "c": 8.037}, "sites": [["Y", "2c", 0.25, 0.25, 0.34], ["Fe", "2a", 0.75, 0.25, 0], ["B", "2c", 0.25, 0.25, 0.827], ["C", "2c", 0.25, 0.25, 0.6446]], "relaxed_in": "r²SCAN", "starting_structure": "a calculated one from the Alexandria database"}, "ground_state": {"method": "r²SCAN", "program": "our DFT code", "energy_above_hull_meV_per_atom": 61, "magnetic_order": "ferromagnetic", "kind_of_order_is_decided_in_this_method": false}, "notes_on_the_results": {"notes": ["Part of Y 4d lies far down, among the s bands, which pull its lower mark down to −9.8 eV, and can pull its centre too, which comes out at −3.31 eV, so neither is given as a value.", "Part of B 2p lies far down, among the s bands, which pull its lower mark down to −8.8 eV, so that isn't given as a value.", "Within 1.5 eV of the Fermi level the density of states, per eV and atom and averaged over about 0.1 eV, is highest (0.73) at −1.30 eV. Within 1.5 eV of the Fermi level it is lowest (0.26) at +1.15 eV.", "The remaining notes are on the crystal's structure and ground state.", "The magnetic order is undecided, since the lowest states are too close to rank with confidence."]}, "run_times": {"this_property": ["Our DFT code, r²SCAN single point with density of states (8 atoms, 500 k-points, 2,888-point k-mesh for the density of states, spin-polarised): 21 s on 16 vCPUs (AMD EPYC)."]}}